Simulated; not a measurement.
{"title": "Selective deposition: HfI₄ [hafnium tetraiodide] on a layer of the inhibitor SiMe₂(NMe₂)₂ [bis(dimethylamino)dimethylsilane] on amorphous SiO₂ with 4.1 OH per nm²", "layer": {"each_molecule_binds_by": "SiMe₂(NMe₂)₂ + H* → SiC₄H₁₂N* + C₂H₇N", "molecules_in_the_full_cell": 3, "molecules_per_nm2": 2.1, "note": "The layer is taken as given here, whether or not it would form and last at a process's temperature."}, "notation": "A star marks what is bound to the surface, and an inhibitor's group is written as its formula in square brackets.", "series": [{"series": "Selective deposition: HfI₄ [hafnium tetraiodide] on a layer of SiMe₂(NMe₂)₂ [bis(dimethylamino)dimethylsilane] on each surface", "what_changes": "the surface"}, {"series": "Selective deposition: each precursor on a layer of SiMe₂(NMe₂)₂ [bis(dimethylamino)dimethylsilane] on amorphous SiO₂ with 4.1 OH per nm²", "what_changes": "the precursor"}, {"series": "Selective deposition: HfI₄ [hafnium tetraiodide] on a layer of each inhibitor on amorphous SiO₂ with 4.1 OH per nm²", "what_changes": "the inhibitor"}], "method": {"slab": "The slab was cut from a glass that the learned potential PET-MAD-S 1.6 quenched from the melt, and that r²SCAN+rVV10 relaxed to zero stress. Its lower part is held, and the cut bonds there are capped with H or OH. That potential chose which silanols to condense, and annealed the top, and r²SCAN+rVV10 then chose among several forms. Learned potentials proposed the layer's packing. For this record DFT relaxed all but the 34 held atoms of the slab's 152 (Si₃₂C₁₂H₄₅N₃O₆₀), in a periodic cell of 12.05 by 12.04 Å at 91° (1.45 nm²) that is 30 Å high. Those atoms and that height are the full layer's.", "dft": "Plane-wave PAW DFT in our DFT code, with a cutoff of 540 eV (around which the plane waves fade out), the Γ point alone, Gaussian smearing of 0.01 eV and a dipole correction. Each gas is one molecule in a box, at the same cutoff. Structures were converged on r²SCAN+rVV10's own forces, to 0.05 eV/Å, or at worst 0.1, unless a doubt says otherwise, by our optimiser, in which a learned potential only chooses the next point. Each energy is then a single point with a search for lower electronic states, magnetic ones included. The values in HSE06-D3(BJ), optB88-vdW, rev-vdW-DF2 and ωB97M-V are such single points on r²SCAN+rVV10's structures, and not those methods' own minima or saddles. VASP 6.6.1 repeated r²SCAN+rVV10's single points, with its own PAW datasets and a cutoff of 600 eV.", "search": "The structures were proposed by the potential PET-MAD (PET-MAD-S 1.6, learned from r²SCAN without spin), with D3(BJ) added. For binding, the whole precursor was dropped on the layer from up to 32 starts, and the lowest were briefly annealed with the layer. A reaction's own start counts as bound too, unless the potential's way in to it has a hump that would hinder it. A lower start behind such a hump is noted, or listed as a reaction if it binds by over 1.8 eV. Each search's energies count from the lowest, in DFT, of a few forms of the layer alone, among them any lower one that it had itself made. These reactions were searched, unless a note says otherwise: the sort that is fastest on the clean face and up to two others, at the roomiest places that the layer leaves, and the likeliest of a few sorts of attack on the inhibitor. For each, the precursor was lowered into the layer from up to 32 starts, held with its bonds half made, and annealed. The lowest structures were climbed to saddles, or scanned along those bonds. Where the top was low, the precursor was also drawn back out by stages, to look for a higher point on its way in. DFT then converged the best path's top and its products, but didn't follow the path between them. A saddle has a negative curvature in DFT along the reacting bonds, and may have soft unstable motions besides. Where none was reached, the top is a structure that springs held, without the springs' energy, which can lie above or below the true saddle. Where the way in has a top too, the values are for the one whose free energy at 500 K is estimated to be higher, and each rate takes whichever is higher by its own method and temperature. A second learned potential also annealed some of the best structures, and its structure is used where DFT found that clearly lower. A lower pose or path, or another reaction altogether, may exist.", "warnings": "The optimiser's points go through the program's interface for dynamics, which can warn of a trajectory's energy whenever the search jumps to an unrelated structure. A real change of electronic state at a given structure shows against its single point, and is then listed as a doubt.", "states": "All of these are r²SCAN+rVV10's, unless a key names another method. An atom's number is its place in the cell, and a bonded neighbour is any atom within about 1.3 times the sum of the covalent radii, which at a saddle can be a mere contact. Energies count from the surface before the step, with any arriving gas far away. A slab's gap and edges are those of the whole thin slab at its k-points, surface states and underside included, so they aren't the material's own. The dipole is the whole cell's, and is positive where its positive end is on top. The room above a site is the mean distance to the inhibitors' nearest heavy atom from points 1.5, 3 and 4.5 Å above it, each counted up to 6 Å. Positions are those of the precursor and the atoms that hold it, with the vacuum along +z.", "rates": "Rates are by transition-state theory, from each named method's energies on r²SCAN+rVV10's structures, with a value for each temperature. The spread is the range of the methods' logarithms. rev-vdW-DF2 and optB88-vdW are close kin, so their agreement shows little. Gases are ideal, with their translation, rigid rotation, symmetry number and spin. Calculated vibrations are r²SCAN+rVV10's harmonic ones, of the whole molecule and of the surface's light atoms that it engages. A small imaginary one counts as real, and any under 50 cm⁻¹ is raised to that. Vibrations from the clean face are r²SCAN+rVV10's harmonic ones for the same sort of state without the inhibitor, so they leave out any entropy that crowding takes. Estimated vibrations come from a rule of ours, which turns a gas's rigid motions into soft vibrations and is fitted to calculated ones, so their prefactors are only typical ones. On 919 calculated states, most of them outside that fit, it misses the free energy's thermal part by 12% on average (about 13-fold in a rate at 280 °C), and by far more with bulky ligands, so it's shifted to match a like calculated state where there is one. Every site is taken to cover 0.2 nm², to match the calculated one, to ignore its neighbours and to trap each molecule that strikes it while it's empty. Desorption follows from that by detailed balance. “At once” marks a constant over kT/h, about 10¹³ s⁻¹, where this theory fails and no spread is given. A reaction's rate is how fast an unreacted site is converted for good, if that were its only reaction. A product can fall back until its by-product leaves, or until a further step uses it up, which is assumed to take a second. Only the time that a site spends unreacted is counted, so a rate can exceed that step's. The rate includes the wait for a molecule, so it can't exceed the collisions, and methods that all reach that limit may still differ on the barrier. Tunnelling, other conformers and a weakly bound molecule's free gliding are left out, so the spread isn't the whole error. These are single steps on an ideal face, and not rates of growth."}, "known_errors": ["This method's transition states missed our check against measurements: r²SCAN+rVV10 put 18 of 19, mostly of small molecules on silicon and metals, lower against the gas than experiments do, and was off by 0.38 eV on average (76% of their mean size, or 3.7 decades in a rate at 250 °C), and rev-vdW-DF2 by 0.30 eV (59%). A second check judged r²SCAN+rVV10's mean errors by pass marks that we fixed beforehand. Its measurements are mostly of small molecules, and its desorptions mostly of weakly bound ones, near 200 K. The 55 free-energy barriers to desorption from metals were 22% off, mostly too high, which passes, but is no better than guessing one value for all (rev-vdW-DF2 was 30% off, mostly too low, and misses). Without Au and Ag r²SCAN+rVV10's error is 32%, which would miss. The 31 on bare oxides and graphite were 18% off, which passes (rev-vdW-DF2 was 29% off, and misses). The 20 prefactors of desorption were 1.5 decades off, mostly too high, which only just passes, but is no better than guessing one value for all. The 16 free-energy barriers to a first reaction on metals were 26% off, mostly too low, which misses (rev-vdW-DF2 was 26% off, mostly too low, and misses). The 14 free-energy barriers to a layer's decomposition on metals were 51% off, mostly too high, which misses, and is no better than guessing one value for all (rev-vdW-DF2 was 50% off, and misses). The worst was four times too high, in a perfect layer that left its fragments no free site, and 3 more layers gave no value. The 10 chances that a precursor reacts at a collision were 4.2 decades off, too high in 8, which misses, and is no better than guessing one value for all (rev-vdW-DF2 was 4.0 decades off, too high in 8, and misses). About half of those references are our estimates from the dose that saturates a face, whereas the calculation is for its best site. The 12 chances that H₂ or CH₄ reacts at a collision with a metal were 1.6 decades off, too high in 12, which passes (rev-vdW-DF2 was 1.0 decades off, too high in 10, and passes). The 43 full layers' densities were 27% off, which misses. On metals the outcome was right for 42 of 43 molecules that react on heating, and 18 of 27 that leave whole, which misses. Another 5 of its slowest cases hadn't ended. No rate was checked for a precursor of Mo, Ru or Hf, on a native oxide, or for any precursor on a layer.", "The layer is one packing in a small periodic cell, on an ideal slab, and a missing molecule repeats in every cell. A real layer has a range of gaps, and boundaries and dirt, and can spread aside to make room. A co-reactant can also change it, as by hydrolysing a silane's remaining ligands. So these numbers don't say whether a real film grows. No barrier in a layer has been checked against a measurement.", "Forty cases on layers were searched again, from another seed and with twice the effort. In r²SCAN+rVV10, 76 bound states moved by 0.06 eV on average (5% of the binding), and three were lower by 0.2 to 0.9 eV. 126 reactions' tops moved by 0.15 eV (13% of their mean distance from the gas's level): 12 were lower by 0.2 to 1.3 eV, and 14 higher by 0.2 to 1.0. So the fastest rate at 250 °C moved over a hundredfold on 17 of 75 faces. Both searches share their potentials and their rules for sites, and can miss the same path.", "Outside the rates, energies are electronic ones, extrapolated to no smearing, with no zero-point, thermal or entropy terms and no spin–orbit coupling. They hold for this slab and coverage, and the slab's size wasn't varied for this case.", "These are calculated steps on ideal slabs, and no forecast of whether or where a film grows, even where the methods agree. A rule that we built on such steps called 22 of 50 published cases of selective deposition rightly (44%), where always saying “no selectivity” gets 25.", "The SiO₂ slab isn't in its lowest form. The values here count from the slab as it was prepared, unless they say otherwise."], "doubts": ["This is one patch of 1.5 nm² of one glass, whose sites differ from each other and from other patches'. It has strained small rings, and hollows about 5 Å deep."], "on_the_full_layer": {"the_layer_alone": {"room_above_the_roomiest_site_Å": 3.6, "gap_eV": {"r²SCAN+rVV10": 3.87, "HSE06-D3(BJ)": 4.78}, "band_edges_from_the_vacuum_eV": {"r²SCAN+rVV10": {"highest_filled": -5.0, "lowest_empty": -1.13}, "HSE06-D3(BJ)": {"highest_filled": -5.66, "lowest_empty": -0.88}}, "dipole_e_Å": 0.12}, "binding": {"value": {"quantity": "adsorption energy of the whole precursor, which is negative where it binds", "eV": {"r²SCAN+rVV10": -0.65, "HSE06-D3(BJ)": -0.94, "optB88-vdW": -0.58, "rev-vdW-DF2": -0.26, "ωB97M-V": -1.13, "r²SCAN+rVV10 in VASP": -0.62}, "agreement": "The slab's 5 methods with dispersion agree on the sign, and span 0.87 eV, or 134% of r²SCAN+rVV10's value."}, "held_by": "bonding of its Hf to the face's O, bonding of its Hf to an inhibitor's N and hydrogen bonding of its I to the face's H", "shortest_distances_Å": {"its I to the face's H": 2.78, "its Hf to an inhibitor's N": 2.56, "its Hf to the face's O": 2.31}, "height_of_its_Hf_above_the_undisturbed_layer's_highest_heavy_atom_Å": -0.3, "bader_charge_of_the_bound_molecule_e": 0.04}, "reactions": [{"sort": "exchange of its I with the face's O–H", "equation": "O–H* + HfI₄ → O–HfI₃* + HI"}, {"sort": "an attack across the Si–O bond that anchors the inhibitor", "equation": "O–[C₄H₁₂NSi]* + HfI₄ → O–HfI₃* + [C₄H₁₂NSi]I"}], "rates": {"celsius": [150, 250, 350], "gas_pressure_Pa": 10, "log10_collisions_with_a_site_per_second": [4.0, 3.9, 3.9], "the_whole_molecule": {"vibrations": "estimated", "entropy_of_adsorption_J_per_mol_K_at_250_C_and_1_bar": -207, "desorption": {"log10_prefactor_per_second_at_250_C": 18.5, "arrhenius_activation_energy_eV_at_250_C": {"r²SCAN+rVV10": 0.66, "optB88-vdW": 0.59, "HSE06-D3(BJ)": 0.95, "ωB97M-V": 1.15}, "log10_rate_constant_per_second": {"r²SCAN+rVV10": [10.6, 12.2, "at once"], "rev-vdW-DF2": ["at once", "at once", "at once"], "optB88-vdW": [11.5, 12.9, "at once"], "HSE06-D3(BJ)": [7.2, 9.4, 10.8], "ωB97M-V": [4.9, 7.5, 9.3]}}, "log10_share_of_sites_taken_if_it_did_not_react": {"r²SCAN+rVV10": [-6.7, -8.2, -9.3], "rev-vdW-DF2": [-11.2, -11.9, -12.4], "optB88-vdW": [-7.5, -8.9, -9.8], "HSE06-D3(BJ)": [-3.2, -5.4, -6.9], "ωB97M-V": [-0.9, -3.5, -5.3], "spread": [10.3, 8.4, 7.1]}}, "reactions": [{"equation": "O–H* + HfI₄ → O–HfI₃* + HI"}, {"equation": "O–[C₄H₁₂NSi]* + HfI₄ → O–HfI₃* + [C₄H₁₂NSi]I, where the inhibitor's group is in square brackets", "vibrations": "estimated", "over_its_transition_state_from_the_bound_molecule": {"log10_prefactor_per_second_at_250_C": 13.1, "log10_rate_constant_per_second": {"r²SCAN+rVV10": [-7.7, -3.7, -1.0], "rev-vdW-DF2": [-5.2, -1.7, 0.7], "optB88-vdW": [-6.3, -2.6, -0.1], "HSE06-D3(BJ)": [-7.4, -3.5, -0.8], "ωB97M-V": [-9.2, -5.0, -2.1], "spread": [4.0, 3.3, 2.8]}}, "log10_rate_per_site_per_second_if_it_were_the_only_reaction": {"r²SCAN+rVV10": [-14.3, -11.9, -10.3], "rev-vdW-DF2": [-16.4, -13.6, -11.7], "optB88-vdW": [-13.8, -11.5, -9.9], "HSE06-D3(BJ)": [-10.5, -8.9, -7.7], "ωB97M-V": [-10.2, -8.5, -7.4], "spread": [6.2, 5.1, 4.3]}}]}}, "on_the_layer_with_one_molecule_missing": {"the_layer_alone": {"room_above_the_roomiest_site_Å": 5.0, "gap_eV": {"r²SCAN+rVV10": 3.87, "HSE06-D3(BJ)": 4.79}, "band_edges_from_the_vacuum_eV": {"r²SCAN+rVV10": {"highest_filled": -5.25, "lowest_empty": -1.38}, "HSE06-D3(BJ)": {"highest_filled": -5.95, "lowest_empty": -1.16}}, "dipole_e_Å": -0.1}, "binding": {"value": {"quantity": "adsorption energy of the whole precursor, which is negative where it binds", "eV": {"r²SCAN+rVV10": -0.82, "HSE06-D3(BJ)": -1.12, "optB88-vdW": -0.8, "rev-vdW-DF2": -0.52, "ωB97M-V": -1.21, "r²SCAN+rVV10 in VASP": -0.8}, "agreement": "The slab's 5 methods with dispersion agree on the sign, and span 0.69 eV, or 84% of r²SCAN+rVV10's value."}, "held_by": "bonding of its Hf to the face's O, bonding of its Hf to an inhibitor's N and hydrogen bonding of its I to the face's H", "shortest_distances_Å": {"its I to the face's H": 2.74, "its Hf to an inhibitor's N": 2.63, "its Hf to the face's O": 2.23}, "height_of_its_Hf_above_the_undisturbed_layer's_highest_heavy_atom_Å": -0.8, "bader_charge_of_the_bound_molecule_e": 0.02, "notes_on_the_results": {"doubts": ["The search met a form of the layer that lies 0.30 eV below the one that it was given, and its energies count from that."]}}, "reactions": [{"sort": "exchange of its I with the face's O–H", "equation": "O–H* + HfI₄ → O–HfI₃* + HI"}, {"sort": "an attack across the Si–O bond that anchors the inhibitor", "equation": "O–[C₄H₁₂NSi]* + HfI₄ → O–HfI₃* + [C₄H₁₂NSi]I", "outcome": "DFT converged a saddle, which in the learned potential leads from the whole precursor to the products. On the way in between the inhibitors, the potential found no hump that lay above both its own top of the reaction and a level 1.1 eV under the gas.", "values": [{"quantity": "energy of the saddle, from the layer and the gas apart", "eV": {"r²SCAN+rVV10": 0.92, "HSE06-D3(BJ)": 0.63, "optB88-vdW": 0.73, "rev-vdW-DF2": 1.05, "ωB97M-V": 0.54, "r²SCAN+rVV10 in VASP": 0.95}, "agreement": "The slab's 5 methods with dispersion agree on the sign, and span 0.51 eV, or 55% of r²SCAN+rVV10's value."}, {"quantity": "barrier, from the bound precursor to the saddle", "eV": {"r²SCAN+rVV10": 1.74, "HSE06-D3(BJ)": 1.75, "optB88-vdW": 1.53, "rev-vdW-DF2": 1.57, "ωB97M-V": 1.75, "r²SCAN+rVV10 in VASP": 1.75}, "agreement": "The slab's 5 methods with dispersion span 0.22 eV, or 13% of r²SCAN+rVV10's value."}, {"quantity": "reaction energy with all the products on the surface, from the layer and the gas apart", "eV": {"r²SCAN+rVV10": -0.2, "HSE06-D3(BJ)": -0.59, "optB88-vdW": -0.45, "rev-vdW-DF2": -0.13, "ωB97M-V": -0.44, "r²SCAN+rVV10 in VASP": -0.18}, "agreement": "The slab's 5 methods with dispersion agree on the sign, and span 0.46 eV, or 230% of r²SCAN+rVV10's value."}, {"quantity": "reaction energy with its last product in the gas, from the layer and the gas apart", "eV": {"r²SCAN+rVV10": 0.4, "HSE06-D3(BJ)": 0.21, "optB88-vdW": 0.4, "rev-vdW-DF2": 0.39, "ωB97M-V": 0.29, "r²SCAN+rVV10 in VASP": 0.42}, "agreement": "The slab's 5 methods with dispersion agree on the sign, and span 0.19 eV, or 48% of r²SCAN+rVV10's value."}], "states": [{"state": "the reaction's top", "energy_eV": 0.92, "lengths_Å": {"Si118–I137": 3.14, "Hf136–O99": 2.21, "Si118–O99": 2.21, "Hf136–I137": 2.83}, "height_of_its_Hf_above_the_undisturbed_layer's_highest_heavy_atom_Å": -1.1, "bonded_neighbours_Å": {"O99": "Si79 1.63, Si118 2.21, Hf136 2.21", "Si118": "N128 1.70, C119 1.84, C123 1.87, O99 2.21", "Hf136": "O99 2.21, O80 2.42, I139 2.72, I140 2.73, I138 2.75, I137 2.83", "I137": "Hf136 2.83"}, "bader_charges_e": {"O99": -1.58, "Si118": 2.84, "Hf136": 2.22, "I137": -0.53}, "gap_eV": {"r²SCAN+rVV10": 2.55, "HSE06-D3(BJ)": 3.5}, "dipole_e_Å": -0.93}, {"state": "the products on the surface", "energy_eV": -0.2, "lengths_Å": {"Si118–I137": 2.55, "Hf136–O99": 1.96, "Si118–O99": 3.81, "Hf136–I137": 3.14}, "height_of_its_Hf_above_the_undisturbed_layer's_highest_heavy_atom_Å": -0.9, "bonded_neighbours_Å": {"O99": "Si79 1.63, Hf136 1.96", "Si118": "N128 1.72, C119 1.84, C123 1.85, I137 2.55", "Hf136": "O99 1.96, I138 2.72, I139 2.72, I140 2.73, I137 3.14", "I137": "Si118 2.55, Hf136 3.14"}, "bader_charges_e": {"O99": -1.48, "Si118": 2.83, "Hf136": 2.22, "I137": -0.58}, "gap_eV": {"r²SCAN+rVV10": 2.46, "HSE06-D3(BJ)": 3.45}, "dipole_e_Å": -0.61}, {"state": "the surface without what leaves", "energy_eV": 0.4, "lengths_Å": {"Hf136–O99": 1.9}, "height_of_its_Hf_above_the_undisturbed_layer's_highest_heavy_atom_Å": -1.2, "bonded_neighbours_Å": {"O99": "Si79 1.63, Hf136 1.90", "Hf136": "O99 1.90, I140 2.67, I138 2.67, I139 2.69"}, "bader_charges_e": {"O99": -1.45, "Hf136": 2.2}, "gap_eV": {"r²SCAN+rVV10": 2.47, "HSE06-D3(BJ)": 3.41}, "dipole_e_Å": -0.53}], "notes_on_the_results": {"doubts": ["The search met a form of the layer that lies 0.30 eV below the one that it was given, and its energies count from that."]}}], "rates": {"celsius": [150, 250, 350], "gas_pressure_Pa": 10, "log10_collisions_with_a_site_per_second": [4.0, 3.9, 3.9], "the_whole_molecule": {"vibrations": "estimated", "entropy_of_adsorption_J_per_mol_K_at_250_C_and_1_bar": -204, "desorption": {"log10_prefactor_per_second_at_250_C": 18.4, "arrhenius_activation_energy_eV_at_250_C": {"r²SCAN+rVV10": 0.86, "rev-vdW-DF2": 0.56, "optB88-vdW": 0.84, "HSE06-D3(BJ)": 1.17, "ωB97M-V": 1.25}, "log10_rate_constant_per_second": {"r²SCAN+rVV10": [8.1, 10.1, 11.4], "rev-vdW-DF2": [11.7, 13.0, "at once"], "optB88-vdW": [8.4, 10.3, 11.6], "HSE06-D3(BJ)": [4.5, 7.2, 9.0], "ωB97M-V": [3.5, 6.3, 8.3], "spread": [8.2, 6.7, null]}}, "log10_share_of_sites_taken_if_it_did_not_react": {"r²SCAN+rVV10": [-4.1, -6.1, -7.5], "rev-vdW-DF2": [-7.7, -9.1, -9.9], "optB88-vdW": [-4.4, -6.4, -7.7], "HSE06-D3(BJ)": [-0.6, -3.2, -5.0], "ωB97M-V": [-0.1, -2.4, -4.4], "spread": [7.6, 6.7, 5.5]}}, "reactions": [{"equation": "O–H* + HfI₄ → O–HfI₃* + HI"}, {"equation": "O–[C₄H₁₂NSi]* + HfI₄ → O–HfI₃* + [C₄H₁₂NSi]I, where the inhibitor's group is in square brackets", "vibrations": "estimated", "over_its_transition_state_from_the_bound_molecule": {"log10_prefactor_per_second_at_250_C": 13.1, "log10_rate_constant_per_second": {"r²SCAN+rVV10": [-8.1, -4.1, -1.3], "rev-vdW-DF2": [-6.1, -2.5, 0.0], "optB88-vdW": [-5.6, -2.1, 0.4], "HSE06-D3(BJ)": [-8.3, -4.2, -1.4], "ωB97M-V": [-8.2, -4.1, -1.4], "spread": [2.7, 2.1, 1.8]}}, "log10_rate_per_site_per_second_if_it_were_the_only_reaction": {"r²SCAN+rVV10": [-12.2, -10.2, -8.8], "rev-vdW-DF2": [-13.8, -11.5, -9.9], "optB88-vdW": [-10.0, -8.4, -7.3], "HSE06-D3(BJ)": [-8.9, -7.4, -6.5], "ωB97M-V": [-8.3, -6.5, -5.7], "spread": [5.5, 5.0, 4.2]}}]}}, "run_times": ["annealing of the layer with the learned potential PET-MAD and D3(BJ), 2 runs (135 to 152 atoms): 984 to 1,276 s each on 16 vCPUs (AMD EPYC).", "search for the precursor's poses on the layer with the learned potential PET-MAD and D3(BJ), 2 runs (140 to 157 atoms): 760 to 1,021 s each on 16 vCPUs (AMD EPYC).", "search for the precursor's reaction in the layer with the learned potential PET-MAD and D3(BJ), 4 runs (140 to 157 atoms): 2,595 to 3,832 s each on 16 vCPUs (AMD EPYC).", "r²SCAN+rVV10 relaxation of a molecule in our DFT code, with the learned potential PET-MAD choosing the steps, 4 runs (2 to 19 atoms): 14 to 92 s each on 8 vCPUs (AMD EPYC).", "r²SCAN+rVV10 single point of a molecule in our DFT code, with a search for lower electronic states, 4 runs (2 to 19 atoms): 31 to 90 s each on 8 vCPUs (AMD EPYC).", "r²SCAN+rVV10 relaxation in our DFT code, with the learned potential PET-MAD choosing the steps, 21 runs (121 to 157 atoms): 20 to 277 s each on 16 vCPUs (AMD EPYC, Intel Xeon).", "anneals by molecular dynamics, and relaxations with a learned potential, and not DFT, 6 runs (140 to 157 atoms): 40 to 140 s each on one shared H100.", "r²SCAN+rVV10 single point in our DFT code, with a search for lower electronic states, 16 runs (121 to 157 atoms): 67 to 206 s each on 16 vCPUs (AMD EPYC).", "r²SCAN+rVV10 search for a saddle in our DFT code, with the learned potential PET-MAD choosing the steps, 6 runs (140 to 157 atoms): 114 to 216 s each on 16 vCPUs (AMD EPYC).", "rev-vdW-DF2 single point in our DFT code, with a search for lower electronic states, 2 runs (135 to 152 atoms): 52 to 57 s each on 16 vCPUs (AMD EPYC).", "optB88-vdW single point in our DFT code, with a search for lower electronic states, 2 runs (135 to 152 atoms): 47 to 66 s each on 16 vCPUs (AMD EPYC).", "HSE06-D3(BJ) single point in our DFT code, with a search for lower electronic states (152 atoms): 14 s on one H200.", "ωB97M-V single point in our DFT code, with a search for lower electronic states, 2 runs (135 to 152 atoms): 30 to 31 s each on one H100.", "rev-vdW-DF2 single point of a molecule in our DFT code, with a search for lower electronic states, 4 runs (2 to 19 atoms): 19 to 67 s each on 8 vCPUs (AMD EPYC).", "optB88-vdW single point of a molecule in our DFT code, with a search for lower electronic states, 4 runs (2 to 19 atoms): 20 to 61 s each on 8 vCPUs (AMD EPYC, Intel Xeon).", "HSE06-D3(BJ) single point of a molecule in our DFT code, with a search for lower electronic states, 3 runs (5 to 19 atoms): 11 to 12 s each on one H200.", "ωB97M-V single point of a molecule in our DFT code, with a search for lower electronic states, 3 runs (5 to 19 atoms): 14 to 25 s each on one H200.", "HSE06-D3(BJ) single point of a molecule in our DFT code, with a search for lower electronic states (2 atoms): 22 s on 8 vCPUs (AMD EPYC).", "ωB97M-V single point of a molecule in our DFT code, with a search for lower electronic states (2 atoms): 65 s on 8 vCPUs (AMD EPYC).", "rev-vdW-DF2 single points on 7 structures in our DFT code, with a search for lower electronic states, 2 runs (140 to 157 atoms): 459 to 553 s each on 16 vCPUs (AMD EPYC).", "optB88-vdW single points on 7 structures in our DFT code, with a search for lower electronic states, 2 runs (140 to 157 atoms): 461 to 478 s each on 16 vCPUs (AMD EPYC).", "HSE06-D3(BJ) single points on 7 structures in our DFT code, with a search for lower electronic states, 2 runs (140 to 157 atoms): 93 to 116 s each on one H200.", "ωB97M-V single points on 7 structures in our DFT code, with a search for lower electronic states, 2 runs (140 to 157 atoms): 246 to 311 s each on one H200.", "r²SCAN+rVV10 force constants by finite differences in our DFT code, 4 runs (135 to 157 atoms): 530 to 1,488 s each on 16 vCPUs (AMD EPYC, Intel Xeon).", "r²SCAN+rVV10 force constants by finite differences in our DFT code (5 atoms): 134 s on 8 vCPUs (AMD EPYC).", "HSE06-D3(BJ) single point in our DFT code, with a search for lower electronic states (135 atoms): 17 s on one H100."]}